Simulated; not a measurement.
{"formula": "BiGaTeO6", "space_group": "P312", "property": "point defect", "of": {"defect": "Bi vacancy"}, "method": {"name": "HSE06 supercell at one k-point, with the atoms held where r²SCAN left them after a search in PBEsol, and corrected for its size", "program": "VASP 6.6.1, with our DFT code for the band gap and the permittivities, and pydefect 0.10.1 for the correction", "known_error": "This sort of defect wasn't checked systematically, but donors' levels deeper than 0.1 eV were 0.3 eV from measured ones on average, and anion vacancies' 0.5 eV; it binds localised holes less deeply than our study in r²SCAN, by up to 2 eV in the widest gaps."}, "notes": ["Charges from +1 to −3 were calculated, in a supercell of 72 atoms whose images lie 10.0 Å apart. There, at one mean-value k-point, away from Γ, VASP relaxed 28 defect structures with PBEsol, and then, with r²SCAN, the best at each charge that the defect held. A relaxation stops, often at its first step in the second functional, once it is predicted to gain under 4 meV more in the first or 8 meV in the second, and that gain is counted. One that runs out of steps may have up to 50 meV left. The size correction (after Kumagai and Oba) uses a static permittivity of 22 to 29 by axis.", "At a charge of −1 or above, the vacancy's holes can bond the anions around it in many ways. So further starting structures brought those anions together, or moved one towards the empty site. The most promising new structures, if any, were also relaxed in r²SCAN, and count where it finds them clearly lower. A still lower one isn't ruled out.", "Each charge's spin was chosen at a k-point that splits degenerate levels, and in PBEsol unless another came close there, so a higher one may be the true one. Only the nearest neighbours are listed, so longer bonds may be left out.", "In such a compound of Bi, HSE06's gap may be too wide as well as too narrow, and the levels' depths err with it.", "The remaining notes are on the crystal's structure and ground state.", "With spin–orbit coupling a gap in r²SCAN is usually too narrow, so it needn't be nearer the real one than the gap without."], "caution": "Some of these results are doubtful; see the notes after them.", "structure": {"cell": {"a": 5.163, "c": 5.01}, "sites": [["Bi", "1a", 0, 0, 0], ["Ga", "1d", "1/3", "2/3", 0.5], ["Te", "1f", "2/3", "1/3", 0.5], ["O", "6l", 0.3741, 0.0073, 0.2854]], "relaxed_in": "r²SCAN", "starting_structure": "a calculated one from the Open Quantum Materials Database"}, "values": {"host_band_gap_eV": 3.58, "stable_charges": null, "transition_levels": [{"charges": "+1/-3", "above_valence_band_eV": null, "below_conduction_band_eV": null}]}, "ground_state": {"method": "r²SCAN", "program": "our DFT code", "energy_above_hull_meV_per_atom": 0, "magnetic_order": "none"}, "notes_on_the_results": {"notes": ["VASP then ran HSE06 on five of the defect's structures and on the perfect cell, with the atoms held. Those are the states that were stable in r²SCAN or might become so, and the hybrid hasn't tested any other charge. The valence-band top is the perfect cell's highest level, moved by r²SCAN's step from its k-point to the true top, and the gap of 3.6 eV is HSE06's by our DFT code. These values leave out spin–orbit coupling, which narrows the ground state's gap by 0.53 eV.", "As the Fermi level rises through the gap, the defect's charge seems to go from +1 to −3. (+1/−3) isn't settled: at a charge of −2, the study in r²SCAN, with self-interaction taken out, traps its hole, and the hybrid binds it less than that study does, and by under 0.6 eV if at all, on a structure from that study. Whatever that state's energy, the charges −1 and −3 cross 0.24 eV above the valence-band top and 3.34 eV below the conduction-band bottom. The charge of +1 may not be stable at all, since the state at a charge of −2 may lie lower.", "Counting from the valence-band top, the study from r²SCAN's energies, in the same gap, has (+1/−2) unsettled at 0.47 eV; (−2/−3) at 0.73 eV. That study's energy at a charge of −2 isn't plain r²SCAN's, whose self-interaction tends to spread a carrier. The trapped hole's energy is taken from its orbital, as calculated in the same structure without that carrier. Not all of that study's levels are settled.", "At a charge of −3, its 6 nearest O (at first 2.39 Å away) move about 0.05 Å outwards. At a charge of +1, with two unpaired electrons and 98% of the atoms' spin on two O, one O atom nearby moves 1.4 Å towards the site, and then has 1 O at 1.22 Å, while one other O atom moves 1.2 Å towards the site.", "At a charge of +1, HSE06 leaves a force of 1.2 eV/Å, net of any in the perfect cell, on an atom, so that state might gain up to some tenths of an eV by relaxing. With self-interaction taken out, the study in r²SCAN traps a hole 0.73 eV from the valence-band top, at a charge of −2. Methods can differ by half an eV or more on such a carrier, even on one structure.", "These further numbers aren't settled. A state at a charge of −2 isn't counted, since a carrier is bound less than in r²SCAN with its self-interaction taken out. If it is counted, then by HSE06's own states, at +1, 0, −1, −2 and −3, the metastable (−2/−3) lies 0.16 eV above the valence-band top, and (+1/−3) lies 0.68 eV above the valence-band top.", "The remaining notes are on the crystal's structure and ground state.", "Without spin–orbit coupling, a wide gap in r²SCAN of an oxide of Bi is typically within about 10% of the measured edge of absorption."]}, "run_times": {"this_property": ["Our DFT code, r²SCAN single point (9 atoms, 96 k-points): 7 s on 4 vCPUs (AMD EPYC).", "Our DFT code, HSE06 single point with band energies (9 atoms, 96 k-points, bands at 3 k-points): 39 s on 16 vCPUs (AMD EPYC).", "Our DFT code, r²SCAN single point with band energies (9 atoms, 6×6×6 k-mesh, bands at 4 k-points): 10 s on 4 vCPUs (AMD EPYC).", "Our DFT code, r²SCAN DFPT Γ-point phonons, permittivity and Born charges with their ground state (9 atoms, 96 k-points, further k-points of its own for the field's response): 17 s on 16 vCPUs (AMD EPYC).", "pydefect, finite-size charge corrections, 39 runs: 2 to 3 s each on 4 vCPUs, summing to 83 s.", "Its runs, timed or not, include those on the perfect crystal, and the semilocal search for the defect's structures."]}}